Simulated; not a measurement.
{"property": "binding energies and charge levels of a defect pair", "host": "monoclinic ZrO₂", "formula": "ZrO2", "space_group": "P2_1/c", "defect": "Al on a site of Zr next to Ge on a site of Zr", "symbol": "Al_Zr–Ge_Zr", "method": "The defects' values and the gaps are calculated by DFT, and not measured. The main ones are the hybrid HSE06's, with PBE0's and r²SCAN's beside them where those were obtained. The program is the DFT code, a plane-wave PAW code, at 420 eV, with one mean-value k-point in each supercell. In every functional the cell is held at r²SCAN's lattice, and the host's sites and the distances between them are r²SCAN's. At each charge r²SCAN relaxed many starts in the small cell (sites, bonds made or broken, spins and random moves), and the best of those in the main cell. HSE06 then relaxed the best few at the charges that might be stable, with further starts where a carrier might settle on one atom. PBE0, whose gap is wider, relaxed HSE06's lowest states again. Charged cells have Kumagai and Oba's correction (Phys. Rev. B 89, 195205), by our own code, with the static permittivity. Band edges are the perfect crystal's in the same functional, a hybrid's from a coarse mesh plus r²SCAN's change to a fine one, and they aren't shifted to the measured gap. As a check of the size, r²SCAN's lowest structures were relaxed again in the large cell. There is no spin–orbit coupling, dispersion term or vibrational energy. Each run's spin is collinear and fixed. Open shells with no net spin were tried only on dangling bonds in a covalent crystal, or where some moments had turned over by themselves. Holes on separate anions were mostly tried only with parallel spins, so their net spin is undecided.", "known_error": "Against 60 measured levels of pairs, most of them in Si and none a deep one in an oxide, this method's HSE06 missed by 0.09 eV on average and by at most 0.42, so close levels or spins may be in the wrong order, and 14 of the 60 came out metastable or at or beyond a band's edge. Against 18 measured binding energies HSE06 missed by 0.21 eV on average and by at most 0.74, nearly always binding too strongly. Other functionals' values weren't checked against measurements. Levels in wide-gap oxides and nitrides are probably less sure, since they move with the share of exact exchange. The large cell moved about 95% of r²SCAN's levels and bindings by 0.09 eV or less, though it tends to move a layered host's further. Searching 61 defects again, with three times the random moves, found a lower state in HSE06 for 5 of them, by 0.2 to 0.5 eV, and at 7 of 183 stable charges.", "definitions": "The two parts are nearest neighbours of their kinds of site, and an interstitial lies beside its partner or on an atom beside it. A binding energy is the separate parts' energy less the pair's, so it's positive where they attract. At a fixed charge the parts share it in the cheapest way that their counted states allow, which may leave a hole (h⁺) or an electron (e⁻) to the crystal. At a given Fermi level each has its own stable charge, and electrons come and go at that level. A neutral defect is the lowest of its neutral state and its charged ones with their carriers given to the crystal, at the band's edge or self-trapped. Each charge has the lowest sites, shape and spin that were found for it, so a level may join states on unlike sites. Levels are thermodynamic. Stable charges, structures and unlabelled values are HSE06's. A level at or just beyond an edge is of a localised state, and may lie inside the real gap, above all where HSE06's is too narrow. Another functional's values are for the same charges, from its own valence band, and may lie outside its own gap. They're left out where no such state was obtained in it, or its lowest isn't counted. A state isn't counted if a carrier has over 30% of its weight spread on the far half of the atoms, so shallow, hydrogen-like levels are missing, and such a donor or acceptor shows as charged across the gap. Nor is one in which the host breaks down at an extreme charge, by joining its anions with more holes than the parts bring or by further atoms leaving their sites, though most that have a milder charge's shape do count, as do most pairs with v_O at +2. Such states weren't searched in full. A state's energy is its cell's less the perfect cell's, with its electrons exchanged at the valence band's top and no reservoir for its atoms. Its nearest atoms are in Å from its middle. An atom's moment is the spin in its share of the cell, which can be a neighbour's dangling bond's. A small v is a vacancy.", "notes_with_values_in_HSE06_unless_they_name_another_method": ["Some of these results are doubtful; see the notes after them."], "band_gap_eV": {"HSE06": 5.21, "PBE0": 5.97, "r2SCAN": 4.16}, "binding_energies": {"at_fixed_charge": [{"reaction": "Al_Zr(+1) + Ge_Zr(+1) → Al_Zr–Ge_Zr(+2)", "doubt": "Undecided, since in HSE06 it would move by +0.5 eV with the rearranged states that aren't counted.", "binding_eV": {"HSE06": 0.41, "PBE0": 0.41}}, {"reaction": "Al_Zr(0) + Ge_Zr(+1) → Al_Zr–Ge_Zr(+1)", "doubt": "Undecided, since in HSE06 it would move by +0.7 eV with the rearranged states that aren't counted.", "binding_eV": {"HSE06": 0.56, "PBE0": 0.55}}, {"reaction": "Al_Zr(0) + Ge_Zr(0) → Al_Zr–Ge_Zr(0)", "binding_eV": {"HSE06": 0.42, "PBE0": 0.42, "r2SCAN": 0.38, "r2SCAN_in_the_large_cell": 0.39}}, {"reaction": "Al_Zr(-1) + Ge_Zr(0) → Al_Zr–Ge_Zr(-1)", "binding_eV": {"HSE06": 0.29, "PBE0": 0.29, "r2SCAN": 0.25, "r2SCAN_in_the_large_cell": 0.24}}, {"reaction": "Al_Zr(-1) + Ge_Zr(-2) → Al_Zr–Ge_Zr(-3)", "binding_eV": {"HSE06": 0.05, "PBE0": 0.05, "r2SCAN": 0.05, "r2SCAN_in_the_large_cell": 0.0}}], "by_fermi_level_in_HSE06": [{"fermi_level": "the host's own trapped hole's", "reaction": "Al_Zr(+1) + Ge_Zr(+1) → Al_Zr–Ge_Zr(+2)", "binding_eV": {"HSE06": 0.41}}, {"fermi_level": "mid-gap", "reaction": "Al_Zr(-1) + Ge_Zr(0) → Al_Zr–Ge_Zr(-1)", "binding_eV": {"HSE06": 0.29}}, {"fermi_level": "the conduction band's bottom", "reaction": "Al_Zr(-1) + Ge_Zr(-2) → Al_Zr–Ge_Zr(-3)", "binding_eV": {"HSE06": 0.05}}], "between_neutral_defects_in_HSE06": {"binding_eV": {"HSE06": 0.42}, "with_their_carriers_in_the_crystal": []}, "further_apart_in_r2SCAN": {"charge": -1, "about": "Some pairings beyond nearest neighbours, on the nearest pair's kinds of site, each relaxed once at its spin, with no search. A negative energy means that it's bound more strongly.", "pairings": [{"sites_apart_Å": 4.56, "energy_above_the_nearest_pair_eV": {"r2SCAN": 0.16}}]}}, "stable_charges_in_HSE06": [2, 1, 0, -1, -3], "charge_transition_levels": [{"transition": "(+2/+1)", "above_valence_band_eV": {"HSE06": 0.4, "PBE0": 0.77}, "below_conduction_band_in_HSE06_eV": 4.81}, {"transition": "(+1/0)", "above_valence_band_eV": {"HSE06": 0.72, "PBE0": 1.09}, "below_conduction_band_in_HSE06_eV": 4.49}, {"transition": "(0/-1)", "above_valence_band_eV": {"HSE06": 1.03, "PBE0": 1.42, "r2SCAN": 0.39, "r2SCAN_in_the_large_cell": 0.4}, "below_conduction_band_in_HSE06_eV": 4.18}, {"transition": "(-1/-3)", "above_valence_band_eV": {"HSE06": 3.83, "PBE0": 4.22, "r2SCAN": 3.13, "r2SCAN_in_the_large_cell": 3.17}, "below_conduction_band_in_HSE06_eV": 1.38}], "levels_of_metastable_charges_between": [{"transition": "(-1/-2)", "above_valence_band_eV": {"HSE06": 4.13, "r2SCAN": 3.38}, "below_conduction_band_in_HSE06_eV": 1.08}, {"transition": "(-2/-3)", "above_valence_band_eV": {"HSE06": 3.54, "r2SCAN": 2.89}, "below_conduction_band_in_HSE06_eV": 1.67}], "parts_alone": {"Al_Zr": {"stable_charges_in_HSE06": [1, 0, -1], "charge_transition_levels": [{"transition": "(+1/0)", "above_valence_band_eV": {"HSE06": 0.54, "PBE0": 0.92, "r2SCAN": 0.0, "r2SCAN_in_the_large_cell": -0.01}, "below_conduction_band_in_HSE06_eV": 4.67}, {"transition": "(0/-1)", "above_valence_band_eV": {"HSE06": 0.91, "PBE0": 1.3, "r2SCAN": 0.26, "r2SCAN_in_the_large_cell": 0.25}, "below_conduction_band_in_HSE06_eV": 4.3}]}, "Ge_Zr": {"stable_charges_in_HSE06": [1, 0, -2], "charge_transition_levels": [{"transition": "(+1/0)", "above_valence_band_eV": {"HSE06": 0.58, "PBE0": 0.96, "r2SCAN": 0.04, "r2SCAN_in_the_large_cell": 0.03}, "below_conduction_band_in_HSE06_eV": 4.63}, {"transition": "(0/-2)", "above_valence_band_eV": {"HSE06": 3.71, "PBE0": 4.09, "r2SCAN": 3.04, "r2SCAN_in_the_large_cell": 3.05}, "below_conduction_band_in_HSE06_eV": 1.5}], "levels_of_metastable_charges_between": [{"transition": "(0/-1)", "above_valence_band_eV": {"HSE06": 3.96, "PBE0": 4.35, "r2SCAN": 3.24, "r2SCAN_in_the_large_cell": 3.25}, "below_conduction_band_in_HSE06_eV": 1.25}, {"transition": "(-1/-2)", "above_valence_band_eV": {"HSE06": 3.46, "PBE0": 3.84, "r2SCAN": 2.84, "r2SCAN_in_the_large_cell": 2.84}, "below_conduction_band_in_HSE06_eV": 1.75}]}}, "states": [{"method": "HSE06", "charge": 2, "stable_for_fermi_levels_eV": [0.0, 0.4], "net_spin_μB": 3, "structure": "One Ge lies 0.44 Å from a 7-fold site of Zr, with 5 O at 1.77 to 1.95 Å. One Al lies 0.43 Å from a 7-fold site of Zr, with 6 O at 1.88 to 2.03 Å. Those two atoms are 4.05 Å apart. Of the host's other atoms, these have drawn apart: O–Zr from 2.05 to 2.78 Å. Its largest moments, in μB, are 1.12 on O, 0.83 on O, 0.44 on O, 0.38 on O and 0.13 on O.", "energy_eV": {"HSE06": 3549.409}, "of_which_Kumagai_Oba_correction_eV": -0.213, "nearest_atoms": ["Ge -0.17 1.16 1.65", "Al 0.17 -1.16 -1.65", "O 1.04 0.47 0.56", "O -1.50 -0.03 2.00", "O 0.33 2.63 2.61", "O 1.14 -2.43 -2.63", "O -1.61 2.05 0.80", "O -1.13 0.10 -1.11", "O -1.53 -2.00 -1.70", "O 0.82 -2.13 -0.10", "O 0.77 0.20 3.05", "O 1.54 0.13 -2.20", "O -0.72 -0.22 -3.21", "O 0.86 3.03 -0.01"], "next_state_found": {"method": "HSE06", "higher_by_eV": {"HSE06": 0.05}, "net_spin_μB": 1, "structure": "One Al lies 0.39 Å from a 7-fold site of Zr, with 6 O at 1.81 to 2.11 Å. One Ge lies on a 7-fold site of Zr, with 6 O at 1.86 to 2.11 Å. Those two atoms are 3.70 Å apart. Its largest moments, in μB, are 0.86 on O, -0.80 on O, 0.60 on O and 0.38 on O. With opposed moments it may be a broken-symmetry stand-in, in which case the true spin state and the gaps to other spins may differ."}}, {"method": "HSE06", "charge": 1, "stable_for_fermi_levels_eV": [0.4, 0.72], "net_spin_μB": 2, "structure": "One Al lies 0.41 Å from a 7-fold site of Zr, with 6 O at 1.88 to 2.01 Å. One Ge lies on a 7-fold site of Zr, with 4 O at 1.79 to 1.83 Å. Those two atoms are 4.04 Å apart. Its largest moments, in μB, are 1.09 on O, 0.50 on O and 0.33 on O.", "energy_eV": {"HSE06": 3549.805}, "of_which_Kumagai_Oba_correction_eV": -0.169, "nearest_atoms": ["Al 0.30 -1.22 -1.58", "Ge -0.30 1.22 1.58", "O 1.04 0.46 0.66", "O -1.69 2.15 0.89", "O -1.33 -0.17 2.11", "O 0.41 2.51 2.67", "O 1.27 -2.52 -2.56", "O -1.00 0.02 -1.00", "O -1.39 -2.08 -1.62", "O 0.95 -2.17 -0.04", "O 1.67 0.04 -2.12", "O -0.59 -0.29 -3.13", "O 0.98 0.03 3.20", "O 1.00 2.97 0.04"], "next_state_found": {"method": "HSE06", "higher_by_eV": {"HSE06": 0.16}, "net_spin_μB": 2, "structure": "One Al lies 0.42 Å from a 7-fold site of Zr, with 6 O at 1.87 to 2.10 Å. One Ge lies on a 7-fold site of Zr, with 5 O at 1.80 to 1.94 Å. Those two atoms are 4.20 Å apart. Its largest moments, in μB, are 0.89 on O, 0.59 on O and 0.36 on O."}}, {"method": "HSE06", "charge": 0, "stable_for_fermi_levels_eV": [0.72, 1.03], "net_spin_μB": 1, "structure": "One Al lies 0.38 Å from a 7-fold site of Zr, with 6 O at 1.88 to 2.01 Å. One Ge lies on a 7-fold site of Zr, with 4 O at 1.79 to 1.83 Å. Those two atoms are 4.03 Å apart. Its largest moments, in μB, are 0.82 on O and 0.11 on O.", "energy_eV": {"HSE06": 3550.526}, "of_which_Kumagai_Oba_correction_eV": 0, "nearest_atoms": ["Al 0.25 -1.21 -1.59", "Ge -0.25 1.21 1.59", "O 1.09 0.45 0.67", "O -1.64 2.17 0.94", "O -1.27 -0.17 2.14", "O 0.48 2.49 2.67", "O -1.35 -2.19 -1.69", "O -0.82 0.22 -0.85", "O -0.45 -0.42 -3.24", "O 1.33 -2.54 -2.55", "O 0.99 -2.19 -0.04", "O 1.74 0.02 -2.13", "O 1.05 0.01 3.20", "O 1.06 2.95 0.03"], "next_state_found": {"method": "HSE06", "higher_by_eV": {"HSE06": 0.08}, "net_spin_μB": 1, "structure": "One Al lies on a 7-fold site of Zr, with 6 O at 1.88 to 2.36 Å. One Ge lies on a 7-fold site of Zr, with 5 O at 1.80 to 1.95 Å. Those two atoms are 4.24 Å apart. Its largest moments, in μB, are 0.53 on O and 0.42 on O."}}, {"method": "HSE06", "charge": -1, "stable_for_fermi_levels_eV": [1.03, 3.83], "net_spin_μB": 0, "structure": "One Al lies on a 7-fold site of Zr, with 6 O at 1.89 to 2.33 Å. One Ge lies on a 7-fold site of Zr, with 5 O at 1.82 to 1.93 Å. Those two atoms are 4.12 Å apart.", "energy_eV": {"HSE06": 3551.557}, "of_which_Kumagai_Oba_correction_eV": 0.31, "nearest_atoms": ["Al 0.24 -1.53 -1.36", "Ge -0.24 1.53 1.36", "O -1.11 2.89 2.20", "O -1.70 0.42 1.12", "O 0.62 0.36 2.55", "O -1.27 -0.42 -1.53", "O -0.69 -2.93 -0.45", "O 1.14 -0.47 -0.04", "O -0.40 -2.20 -3.05", "O 1.32 2.41 0.65", "O -0.84 2.16 -0.37", "O 1.83 -2.59 -2.05", "O 1.50 0.05 -2.50", "O 1.26 2.80 3.34", "O 1.72 -2.86 0.71"], "next_state_found": {"method": "HSE06", "higher_by_eV": {"HSE06": 0.04}, "net_spin_μB": 0, "structure": "One Al lies on a 7-fold site of Zr, with 6 O at 1.88 to 2.34 Å. One Ge lies on a 7-fold site of Zr, with 6 O at 1.85 to 2.40 Å. Those two atoms are 3.40 Å apart."}}, {"method": "HSE06", "charge": -2, "stable_for_fermi_levels_eV": null, "net_spin_μB": 1, "structure": "One Al lies 0.30 Å from a 7-fold site of Zr, with 6 O at 1.86 to 2.06 Å. One Ge lies 0.57 Å from a 7-fold site of Zr, with 3 O at 1.84 to 1.87 Å. Those two atoms are 3.57 Å apart. Its largest moments, in μB, are 0.48 on Ge and 0.10 on O.", "energy_eV": {"HSE06": 3555.686}, "of_which_Kumagai_Oba_correction_eV": 0.715}, {"method": "HSE06", "charge": -3, "stable_for_fermi_levels_eV": [3.83, 5.21], "net_spin_μB": 0, "structure": "One Al lies on a 7-fold site of Zr, with 6 O at 1.87 to 2.09 Å. One Ge lies 0.48 Å from a 7-fold site of Zr, with 3 O at 1.97 to 2.01 Å. Those two atoms are 3.59 Å apart.", "energy_eV": {"HSE06": 3559.222}, "of_which_Kumagai_Oba_correction_eV": 1.298, "nearest_atoms": ["Al 1.17 1.32 -0.34", "Ge -1.17 -1.32 0.34", "O -0.41 2.31 -0.45", "O 0.46 -0.17 0.61", "O 0.51 0.58 -2.01", "O -0.37 -2.92 -0.47", "O -0.77 -2.09 2.14", "O 1.96 2.46 1.18", "O 2.77 0.18 -1.01", "O 2.31 2.75 -1.35", "O -2.46 0.27 -1.30", "O -2.91 0.31 1.61", "O -3.36 -2.62 1.43", "O -2.89 -2.58 -1.50", "O 2.69 -0.07 1.80"], "next_state_found": {"method": "HSE06", "higher_by_eV": {"HSE06": 0.17}, "net_spin_μB": 0, "structure": "One Al lies 0.39 Å from a 7-fold site of Zr, with 4 O at 1.79 to 1.89 Å and 1 Ge at 2.84 Å. One Ge lies 0.45 Å from a 7-fold site of Zr, with 3 O at 1.94 to 1.99 Å and 1 Al at 2.84 Å. Those two atoms are 2.84 Å apart."}}], "search": {"charges_tried": [-5, -4, -3, -2, -1, 0, 1, 2], "r2SCAN_relaxations_in_the_small_cell": 526, "r2SCAN_relaxations_in_the_main_cell": 71, "HSE06_relaxations": 41}, "host_crystal": {"lattice": "relaxed in r²SCAN", "primitive_cell_Å": ["5.1540 0.0000 -0.0098", "0.0000 5.2256 0.0000", "-0.8618 0.0000 5.2606"], "atoms_Å": ["Zr 0.9036 0.2201 1.5249", "Zr 3.3885 5.0055 3.7259", "Zr 3.8195 2.8328 1.0956", "Zr 0.4727 2.3927 4.1552", "O -0.1904 3.8812 2.7459", "O 4.4826 1.3444 2.5049", "O 4.0516 1.2684 5.1352", "O 0.2405 3.9572 0.1156", "O 1.6574 0.8734 3.4432", "O 2.6348 4.3522 1.8076", "O 2.2039 3.4861 4.4379", "O 2.0883 1.7394 0.8129"], "static_permittivity_in_r2SCAN_xx_yy_zz": [22.5, 21.0, 16.8], "supercells": {"small": {"atoms": 72, "nearest_image_Å": 9.6}, "main": {"atoms": 144, "nearest_image_Å": 12.5, "matrix": [[-1, -2, -1], [1, -2, 1], [-2, 1, 1]], "k_point": [0.23, -0.23, 0.208]}, "large": {"atoms": 288, "nearest_image_Å": 16}}}, "notes_on_the_results": {"notes_with_values_in_HSE06_unless_they_name_another_method": ["Al_Zr–Ge_Zr(+2) has another spin within 0.1 eV, so its spin is undecided.", "Al_Zr–Ge_Zr(+1) has a state in which atoms of the host have joined or left their sites to take the further holes, which isn't counted. It would lie under the less positive charges for a Fermi level below 1.61 eV. The state that is given lies 1.46 eV above it.", "Al_Zr–Ge_Zr(+2) has a state in which atoms of the host have joined or left their sites to take the further holes, which isn't counted. It would lie under the less positive charges for a Fermi level below 1.27 eV. The state that is given lies 1.65 eV above it.", "Al_Zr(+1) has a state in which atoms of the host have joined or left their sites to take the further holes, which isn't counted. It would lie under the less positive charges for a Fermi level below 1.12 eV. The state that is given lies 0.79 eV above it.", "Al_Zr(+2) has a state in which atoms of the host have joined or left their sites to take the further holes, which isn't counted. It would lie under the less positive charges for a Fermi level below 1.07 eV.", "In HSE06 the host traps a hole by itself, 0.17 eV from the band's edge, so a further one that a defect holds no more than 0.05 eV deeper isn't counted."]}, "run_times": ["search of many r²SCAN relaxations, four at a time, in the small cell, 10 runs (72 atoms): 705 to 2,719 s each on 16 vCPUs (AMD EPYC, Intel Xeon).", "r²SCAN relaxation, in the main cell, 73 runs: 39 to 338 s each on 8 vCPUs (AMD EPYC, Intel Xeon).", "HSE06 band edges, in the primitive cell (12 atoms): 15 s on 32 vCPUs (AMD EPYC).", "r²SCAN band edges, in the primitive cell, 2 runs (12 atoms): 4 to 33 s each on 32 vCPUs (AMD EPYC).", "HSE06 relaxation, in the main cell, 42 runs: 6 to 26 s each on one H100.", "r²SCAN relaxation, in the large cell, 6 runs: 4 to 11 s each on one H100.", "PBE0 relaxation, in the main cell, 6 runs: 5 to 14 s each on one H100.", "PBE0 band edges, in the primitive cell (12 atoms): 13 s on 32 vCPUs (AMD EPYC)."]}